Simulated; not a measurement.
{"what": "The passage of one Pd atom through monolayer 1H-MoS₂ with O in place of both S atoms of one column.", "series": ["Metals through monolayer 1H-MoS₂ with O in place of both S atoms of one column (the metal changes)", "Pd through openings in monolayer 1H-MoS₂ (the opening changes)"], "method": "Plane-wave PAW DFT in our DFT code, with a smooth cutoff about 540 eV, Gaussian smearing of 0.01 eV, a dipole correction and a search for lower electronic states at each minimum and top. Structures, and every value that names no other method, are from r²SCAN+rVV10 on Γ alone, at its own lattice constant. The values of HSE06+rVV10, rev-vdW-DF2, RPBE are single points at those structures, and not their own minima or saddles. HSE06's rVV10 has our DFT code's own fitted damping. RPBE has no dispersion. Each value under energies includes the change that r²SCAN+rVV10 gave on a Γ-centred 3×3 k-mesh. The periodic cell is neutral, with one guest, and the sheet free-standing, with no substrate, metal film or field. Energies are static, with no zero-point or thermal terms, and with collinear spin and no spin–orbit coupling.", "search": "The learned potential PET-MAD-S 1.6 proposed the structures: it dropped the atom on up to ten spots of each face (or of one, where they're alike) and put it at 16 random places in the sheet, all within 2.4 Å of the defect's middle, and relaxed 14 ways through, of which 2 had their minima relaxed in DFT. The minima and tops given here were then relaxed in r²SCAN+rVV10, with every atom free and the cell fixed, the tops by a climbing elastic band. The atom was also dropped into the widest channel in r²SCAN+rVV10 itself. The path is the lowest over all those hops, which may be joined through copies by symmetry. Hops that looked far lower than the highest weren't climbed. No path was tried on which the atom stays behind in place of one of the sheet's, so a lower route may exist.", "lab_check": "The barriers are unchecked, as we found no measured one for a metal's passage through a known opening. Against related measurements, mostly on supported sheets or bulk crystals, r²SCAN+rVV10 missed two of our marks. Taking a top under the free atom's energy plus 0.3 eV as passable, it gave 4 of 5 reported outcomes (3 of them inferred with DFT's help), but not the only one that was blocked, Au at bilayer silica. For K on graphene it gave a binding 46% (0.46 eV) stronger, and a height just over 7% lower, than those on graphite, against marks of 25% and 7%. It met our marks on 6 bond lengths in graphene's holes (1.2% off on average; 4 are EXAFS fits of N-doped carbon powders) and on adatoms' sites and magnetism (5 of 6 right, but not Co's site).", "known_errors": "The search can miss a lower path or minimum. A second one, with other random starts and twice the effort, moved 5 of 58 random cases' barriers by over 0.1 eV: one down by 0.4 eV (53%), and four up by 8 to 14%. Another learned potential led DFT to a barrier over 0.1 eV lower in 2 of 27 (by 4 to 5%), and to such a deeper minimum in 1 of 28 (by 7% of its binding). Cells about twice as large moved 10 barriers by 0.05 eV on average (1.5% of their mean, but 45% of the smallest), and their binding energies by up to 7%, though the cases that depend most on the k-mesh weren't among them. In 4 cases VASP, on the same structures, differed by up to 0.02 eV in the barrier (at most 8%) and up to 0.13 eV in the binding energy (29% of that one).", "definitions": "A minimum counts if the guest has pulled none of the sheet's atoms from its place and lies within 3.2 Å of the defect's axis, or else only where no other was found. A landing is the lowest such one that an atom dropped from that side relaxed into, which can lie within the sheet, or at which the proposed paths stopped at over 2.1 Å from the middle on that side, if the way from there has the same top. A barrier is the path's top over that landing, so it leaves out the energy to get away again afterwards. The binding energy is the free atom's and the empty sheet's, less that of the deepest minimum that counts, which needn't lie on the path. A height is over the sheet's middle plane, as that lies about the atom. The solid metal is fcc Pd.", "empty_sheet": {"cell": "Mo27S52O2", "unstrained_lattice_constant_A": 3.172, "faces_are_alike": true, "widest_straight_channel_radius_to_the_nuclei_A": 1.77, "cell_moment_muB": {"r²SCAN+rVV10": 0.0, "HSE06+rVV10": 0.0, "rev-vdW-DF2": 0.0, "RPBE": 0.0}, "highest_filled_and_lowest_empty_level_from_the_upper_vacuum_eV": {"r²SCAN+rVV10": [-6.11, -4.48], "HSE06+rVV10": [-6.43, -4.36]}, "about": "This is the lowest form that was found from starts near the plain cut. One whose atoms have hopped to other sites could be lower.", "largest_move_as_the_opening_relaxed_A": 0.16}, "free_atom_moment_muB": {"r²SCAN+rVV10": 0.0, "HSE06+rVV10": 0.0, "rev-vdW-DF2": 0.0, "RPBE": 0.0}, "energies": {"barrier_from_above_eV": {"r²SCAN+rVV10": 5.07, "HSE06+rVV10": 4.85, "rev-vdW-DF2": 4.95, "RPBE": 5.44}, "binding_energy_eV": {"r²SCAN+rVV10": 2.38, "HSE06+rVV10": 1.9, "rev-vdW-DF2": 2.08, "RPBE": 1.3}, "top_over_the_free_atom_eV": {"r²SCAN+rVV10": 2.68, "HSE06+rVV10": 2.95, "rev-vdW-DF2": 2.87, "RPBE": 4.13}, "deepest_minimum_over_the_solid_metal_eV": {"r²SCAN+rVV10": 2.06}, "top_over_the_solid_metal_eV": {"r²SCAN+rVV10": 7.12}, "deepest_minimum_over_an_adatom_on_the_perfect_sheet_eV": {"r²SCAN+rVV10": 0.27, "HSE06+rVV10": 0.25, "rev-vdW-DF2": 0.26, "RPBE": 0.22}, "top_over_an_adatom_on_the_perfect_sheet_eV": {"r²SCAN+rVV10": 5.33, "HSE06+rVV10": 5.1, "rev-vdW-DF2": 5.21, "RPBE": 5.66}}, "agreement": {"barrier_from_above": "The 4 functionals span 0.59 eV (12% of r²SCAN+rVV10's value), and agree on the sign.", "binding_energy": "The 4 functionals span 1.08 eV (45% of r²SCAN+rVV10's value), and agree on the sign.", "top_over_the_free_atom": "The 4 functionals span 1.45 eV (54% of r²SCAN+rVV10's value), and agree on the sign."}, "rates": {"about": "log₁₀ of the passages a second of an atom at the upper landing, by Arrhenius's law with an assumed, and not calculated, attempt frequency of 10¹³ per second. It leaves out getting away on the far side, and the atom's leaving by easier ways.", "at_100_C": {"r²SCAN+rVV10": -55.5, "HSE06+rVV10": -52.5, "rev-vdW-DF2": -53.9, "RPBE": -60.5, "spread_in_decades": 8.0}, "at_400_C": {"r²SCAN+rVV10": -25.0, "HSE06+rVV10": -23.3, "rev-vdW-DF2": -24.1, "RPBE": -27.7, "spread_in_decades": 4.4}}, "landing_from_above": {"height_A": 2.86, "nearest_neighbours_A": {"S": [2.26, 2.26], "Mo": [2.84]}, "guest_hirshfeld_moment_muB": 0.0, "guest_bader_charge_e": 0.25, "largest_move_of_a_sheet_atom_A": 0.15, "cell_moment_muB": {"r²SCAN+rVV10": 0.0, "HSE06+rVV10": 0.0, "rev-vdW-DF2": 0.0, "RPBE": 0.0}, "highest_filled_and_lowest_empty_level_from_the_upper_vacuum_eV": {"r²SCAN+rVV10": [-5.68, -4.28], "HSE06+rVV10": [-6.06, -4.18]}}, "top_of_the_path": {"height_A": 0.0, "nearest_neighbours_A": {"S": [2.27, 2.28], "Mo": [2.31, 2.6, 2.72, 2.98]}, "guest_hirshfeld_moment_muB": 0.0, "guest_bader_charge_e": -0.08, "sheet_bonds_opened": ["Mo–S from 2.40 to 4.11 Å", "Mo–S from 2.40 to 4.11 Å"], "sheet_bonds_made": ["Mo–S from 3.86 to 2.56 Å", "Mo–S from 3.86 to 2.56 Å"], "largest_move_of_a_sheet_atom_A": 1.37, "cell_moment_muB": {"r²SCAN+rVV10": 0.0, "HSE06+rVV10": 0.0, "rev-vdW-DF2": 0.0, "RPBE": 0.0}, "highest_filled_and_lowest_empty_level_from_the_upper_vacuum_eV": {"r²SCAN+rVV10": [-5.42, -5.09], "HSE06+rVV10": [-5.78, -5.0]}, "energy_of_bending_the_sheet_alone_eV": 6.84}, "lower_minimum_away_from_the_opening": {"under_the_deepest_that_counts_eV": 0.28, "height_A": 2.8, "from_the_axis_A": 3.64, "nearest_neighbours_A": {"S": [2.31, 2.32, 2.32], "Mo": [2.79]}}, "path": {"about": "From above to below, in r²SCAN+rVV10, without the finer mesh. Energies count from the landing from above, and the images' include the smearing's entropy.", "steps": [{"minimum_eV": 0.0, "height_A": 2.86, "nearest_neighbours_A": {"S": [2.26, 2.26], "Mo": [2.84]}}, {"hop": "climbed", "top_eV": 4.99, "images_height_A": [2.86, 2.33, 1.32, 0.77, 0.0, -0.59, -1.34, -2.31, -2.86], "images_eV": [0.0, 1.11, 3.96, 4.56, 4.99, 4.52, 3.93, 1.17, 0.0], "images_cell_moment_muB": [0, 0, 0, 0, 0, 0, 0, 0, 0]}, {"minimum_eV": 0.0, "height_A": -2.86, "nearest_neighbours_A": {"S": [2.26, 2.26], "Mo": [2.84]}}], "crosses_this_far_from_the_axis_A": 2.6, "higher_paths_tops_eV": [5.56]}, "structures": {"about": "Cartesian positions in Å, from r²SCAN+rVV10, of the guest and of 24 of the sheet's atoms about its way.", "cell": [[14.276, 8.242, 0.0], [-14.276, 8.242, 0.0], [0.0, 0.0, 17.0]], "empty": ["Mo 3.14 -1.81 0.00", "Mo 1.46 0.84 0.00", "S 3.10 0.01 1.55", "S 3.10 0.01 -1.55", "Mo -1.46 0.84 0.00", "O 0.00 0.00 1.17", "O 0.00 0.00 -1.17", "S -1.56 2.68 1.55", "S -1.56 2.68 -1.55", "S 1.56 2.68 1.55", "S 1.56 2.68 -1.55", "Mo -1.57 -4.55 0.00", "S 0.00 -5.49 1.56", "S 0.00 -5.49 -1.56", "Mo -3.14 -1.81 0.00", "S -1.54 -2.69 1.55", "S -1.54 -2.69 -1.55", "Mo 1.57 -4.55 0.00", "Mo 0.00 -1.69 0.00", "S 1.54 -2.69 1.55", "S 1.54 -2.69 -1.55", "S -4.74 -2.74 -1.56", "S -3.10 0.01 1.55", "S -3.10 0.01 -1.55"], "landing_from_above": ["Pd 0.00 -1.91 2.92", "Mo 3.17 -1.81 0.01", "Mo 1.47 0.85 0.01", "S 3.11 0.02 1.56", "S 3.10 0.01 -1.55", "Mo -1.47 0.85 0.01", "O 0.00 0.06 1.21", "O 0.00 -0.03 -1.13", "S -1.57 2.69 1.55", "S -1.56 2.67 -1.56", "S 1.57 2.69 1.55", "S 1.56 2.67 -1.56", "Mo -1.57 -4.56 0.02", "S 0.00 -5.49 1.57", "S 0.00 -5.48 -1.54", "Mo -3.17 -1.81 0.01", "S -1.66 -2.74 1.63", "S -1.52 -2.68 -1.49", "Mo 1.57 -4.56 0.02", "Mo 0.00 -1.69 0.08", "S 1.65 -2.74 1.63", "S 1.52 -2.68 -1.49", "S -4.74 -2.74 -1.56", "S -3.11 0.02 1.56", "S -3.10 0.01 -1.55"], "top_of_the_path": ["Pd -0.56 -2.50 0.00", "Mo 3.42 -2.02 0.00", "Mo 1.55 1.42 0.00", "S 3.01 -0.01 1.50", "S 3.01 -0.01 -1.50", "Mo -1.37 0.92 0.00", "O 0.19 0.42 1.20", "O 0.19 0.42 -1.20", "S -1.55 2.73 1.54", "S -1.55 2.73 -1.54", "S 1.59 3.03 1.66", "S 1.59 3.03 -1.66", "Mo -1.81 -4.78 0.00", "S -0.06 -5.53 1.54", "S -0.06 -5.53 -1.54", "Mo -3.22 -1.96 0.00", "S -1.93 -3.05 1.73", "S -1.93 -3.05 -1.73", "Mo 1.56 -4.60 0.00", "Mo 1.14 -0.93 0.00", "S 1.70 -2.73 1.58", "S 1.70 -2.73 -1.58", "S -4.85 -2.81 -1.55", "S -3.00 -0.06 1.52", "S -3.00 -0.06 -1.52"]}, "run_times": ["relaxation with r²SCAN+rVV10 in our DFT code (3 atoms): 6 s on 8 vCPUs (AMD EPYC).", "starting structures, relaxed by the learned potential PET-MAD-S 1.6 (81 atoms): 46 s on 4 vCPUs (AMD EPYC).", "r²SCAN+rVV10 relaxations in our DFT code, with searches for lower electronic states, 9 runs (81 to 82 atoms): 117 to 217 s each on 16 vCPUs (AMD EPYC).", "a search for resting places and paths, by the learned potential PET-MAD-S 1.6 (82 atoms): 800 s on 8 vCPUs (AMD EPYC).", "r²SCAN+rVV10 climbing elastic band in our DFT code, with a search for lower electronic states at its top, 2 runs (82 atoms): 1,180 to 1,933 s each on 16 vCPUs (AMD EPYC, Intel Xeon).", "single points in our DFT code, with searches for lower electronic states, by r²SCAN+rVV10, rev-vdW-DF2, RPBE, 4 runs (1 to 82 atoms): 104 to 1,338 s each on 16 vCPUs (AMD EPYC).", "HSE06+rVV10 single point in our DFT code, started from r²SCAN+rVV10's, with searches for lower electronic states, 4 runs (1 to 82 atoms): 20 to 58 s each on one H200.", "single points in our DFT code, with searches for lower electronic states, by r²SCAN+rVV10 (81 atoms): 192 s on 16 vCPUs (AMD EPYC).", "r²SCAN+rVV10 relaxation of the solid metal in our DFT code (1 atoms): 8 s on 8 vCPUs (AMD EPYC)."]}